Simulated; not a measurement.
{"formula": "Zr2Te4O11Br2", "space_group": "P-1", "property": "relaxed structure and formation energy", "method": {"name": "r²SCAN+rVV10", "program": "our DFT code", "known_error": "On layered crystals in our tests, it missed measured formation enthalpies by 0.08 eV per atom and volumes by 1.9% on average. Its competing phases and elements may have used any of our builds. Put on one zero, their energies agreed within 0.13 meV per atom in nine of ten, but about one magnetic run in fifty ended in another state."}, "notes": ["A learned potential took the relaxation's first steps, and DFT finished it. No distortion of lower symmetry was looked for, except any that an order of spins or orbitals brings, so the crystal may be unstable against one.", "The values with spin–orbit coupling rest on a further run, with no atom moved. All the others leave it out. In our tests on six compounds, our DFT code and VASP differed by 0.01 eV per atom on average in the coupling's effect on the formation energy.", "The hull is built from a list of measured and predicted phases of these elements, in the same method. Most of those were relaxed by a learned potential and then loosely by DFT, which in a few left the potential's cell as it was.", "In our tests the cohesive energies of 22 transition metals missed by 0.4 eV per atom on average, and a compound carries its elements' errors in proportion.", "A label such as Zr1 counts that element's sites, in the structure's order.", "Our list of phases has no other structure of this formula, so none was compared.", "The gap in r²SCAN+rVV10 is typically 20 to 30% too narrow, by our tests."], "values": {"formation_energy_eV_per_atom": -1.905, "energy_above_hull_meV_per_atom": 0, "cohesive_energy_eV_per_atom": 4.87, "band_gap_eV": 3.01, "gap_is_direct": false, "least_direct_gap_eV": 3.13, "density_g_per_cm3": 5.16, "volume_Å3_per_atom": 17.42, "magnetic_order": "none", "formation_energy_with_spin_orbit_eV_per_atom": -1.893, "band_gap_with_spin_orbit_eV": 2.94, "least_direct_gap_with_spin_orbit_eV": 3.05, "dimensions_of_bonding": 2, "is_polar": false, "nearest_neighbours_Å": {"Te–O": 1.83, "Zr–O": 2.01, "Te–Br": 3.0}, "neighbours": {"Zr1 and Zr2": "7 O at 2.01 to 2.30 Å [distorted ZrO₇ pentagonal bipyramid]", "Te1": "4 O (1 at 1.84, 1 at 1.93 and 2 at 2.07 Å)", "Te2 and Te3": "3 O at 1.83 to 1.94 Å and 1 Br at 3.00 to 3.03 Å [distorted TeO₃ trigonal pyramid]", "Te4": "3 O (1 at 1.85, 1 at 1.86 and 1 at 1.87 Å) [TeO₃ trigonal pyramid]", "Br1 and Br2": "1 Te at 3.00 to 3.03 Å", "O1 and O5": "2 Te at 1.94 to 2.07 Å and 1 Zr at 2.24 Å", "O2, O4, O7, O8, O10 and O11": "1 Te at 1.83 to 1.87 Å and 1 Zr at 2.01 to 2.09 Å (Te–O–Zr 149 to 178°)", "O3, O6 and O9": "1 Te at 1.91 to 1.93 Å and 2 Zr at 2.14 to 2.30 Å"}, "shortest_distances_of_other_pairs_Å": {"Zr–Zr": 3.71}, "lowest_mixture_of_other_formulas": [{"formula": "Te6O11Br2", "space_group": "Cmcm", "share_of_atoms": 0.636, "formation_energy_eV_per_atom": -1.043, "structure_is_from": "the Materials Project"}, {"formula": "ZrO2", "space_group": "P2_1/c", "share_of_atoms": 0.316, "formation_energy_eV_per_atom": -3.802, "structure_is_from": "the Materials Project"}, {"formula": "TeBr4", "space_group": "C2/c", "share_of_atoms": 0.048, "formation_energy_eV_per_atom": -0.4, "structure_is_from": "the Materials Project"}], "energy_above_that_mixture_meV_per_atom": -22}, "measured": ["Measured at 100 K: a = 7.800 Å, b = 9.529 Å, c = 10.563 Å, α = 112.51°, β = 106.48° and γ = 99.47° (Lin et al., Inorganic Chemistry, 2012; COD 4330958). The relaxed volume is 0.1% larger. In the measured cell, the relaxed fractional coordinates put every atom within 0.08 Å of its measured place.", "Measured: volume 17.41 Å³/atom (100 K, diffraction)."], "structure": {"cell": {"a": 7.818, "b": 9.487, "c": 10.542, "alpha": 112.05, "beta": 106.34, "gamma": 99.6}, "sites": [["Zr", "2i", 0.1138, 0.3891, 0.3799], ["Zr", "2i", 0.3746, 0.111, 0.1085], ["Te", "2i", 0.0211, 0.2692, 0.0084], ["Te", "2i", 0.2307, 0.0264, 0.7455], ["Te", "2i", 0.2464, 0.4998, 0.7812], ["Te", "2i", 0.4933, 0.7714, 0.4806], ["Br", "2i", 0.1035, 0.876, 0.3671], ["Br", "2i", 0.3691, 0.617, 0.1127], ["O", "2i", 0.0642, 0.606, 0.8254], ["O", "2i", 0.0757, 0.8264, 0.6831], ["O", "2i", 0.104, 0.4884, 0.5956], ["O", "2i", 0.167, 0.9139, 0.0497], ["O", "2i", 0.1838, 0.1387, 0.9227], ["O", "2i", 0.1859, 0.2606, 0.179], ["O", "2i", 0.2976, 0.591, 0.4209], ["O", "2i", 0.3183, 0.3258, 0.504], ["O", "2i", 0.4198, 0.012, 0.897], ["O", "2i", 0.4366, 0.6753, 0.8299], ["O", "2i", 0.4841, 0.1336, 0.3227]], "relaxed_in": "r²SCAN+rVV10", "before_relaxation": {"source": "a measured one from the Crystallography Open Database", "space_group": "P-1", "cell": {"a": 7.8, "b": 9.529, "c": 10.563, "alpha": 112.51, "beta": 106.48, "gamma": 99.47}, "sites": [["Zr", "2i", 0.1167, 0.385, 0.3788], ["Zr", "2i", 0.3752, 0.1153, 0.1129], ["Te", "2i", 0.0143, 0.2666, 0.0034], ["Te", "2i", 0.2336, 0.0226, 0.7443], ["Te", "2i", 0.2478, 0.4982, 0.7769], ["Te", "2i", 0.4929, 0.7676, 0.4825], ["Br", "2i", 0.1095, 0.875, 0.369], ["Br", "2i", 0.3707, 0.6193, 0.1161], ["O", "2i", 0.0658, 0.6091, 0.8254], ["O", "2i", 0.0698, 0.8266, 0.6799], ["O", "2i", 0.1012, 0.4893, 0.5954], ["O", "2i", 0.1734, 0.9167, 0.0575], ["O", "2i", 0.1823, 0.1374, 0.9231], ["O", "2i", 0.1827, 0.2599, 0.1757], ["O", "2i", 0.301, 0.5864, 0.4211], ["O", "2i", 0.3202, 0.3304, 0.5098], ["O", "2i", 0.4173, 0.0106, 0.8986], ["O", "2i", 0.4389, 0.6746, 0.8295], ["O", "2i", 0.4935, 0.1363, 0.3237]]}}, "notes_on_the_results": {"notes": ["Through its 7 O, each Zr shares edges with 1 Zr and 2 Te, and corners with 1 Zr and 4 Te. Through its 4 O, Te1 shares edges with 2 Zr, and corners with 1 Zr and 2 Te (Te–O–Te 145°). Through their 1 Br and 3 O, Te2 and Te3 each share an edge with 1 Zr, and corners with 2 Zr and 1 Te (Te–O–Te 145°). Through its 3 O, Te4 shares corners with 3 Zr.", "The strongest bonds, judged by their lengths, form layers, and the shortest contact between those is Te–Br at 3.36 Å.", "The formation energy is relative to ω-Zr (lower in r²SCAN+rVV10 than its usual form), trigonal Te, solid Br₂ and O₂ molecules.", "The relaxed crystal is itself among the listed phases, one from the Materials Project, and the Materials Project or the COD lists a sample in its space group.", "No moments survive from a start with parallel spins.", "The band gap is indirect, from the zone-boundary point k = (0.5, 0, −0.5) to a point near k = (0.13, −0.1, 0.37). The least direct gap lies at the zone-boundary point k = (0.5, 0, −0.5). Here k is in the reciprocal axes of the conventional cell."]}, "run_times": {"relaxation_and_ground_state": ["The learned potential PET-MAD, first guess at the structure, which DFT may not use (38 atoms): 15 s on 4 vCPUs (Intel Xeon).", "Our DFT code, r²SCAN+rVV10 single point, 2 runs (38 atoms): 10 s (12 k-points) and 20 s (18 k-points, spin-polarised) on 16 vCPUs (AMD EPYC).", "Our DFT code, r²SCAN+rVV10 relaxation, 2 runs (38 atoms): 37 s (18 k-points, 9 steps) and 52 s (80 k-points, 2 steps) on 16 vCPUs (AMD EPYC).", "Our DFT code, r²SCAN+rVV10 single point with band energies, 4 runs (38 atoms, 18 k-points): from 15 s (bands at 15 k-points) to 35 s (bands at 77 k-points) on 16 vCPUs (AMD EPYC), summing to 99 s.", "Our DFT code, r²SCAN+rVV10+SOC single point with band energies (38 atoms, 12 k-points, bands at 14 k-points): 39 s on 16 vCPUs (AMD EPYC).", "Together these used 70 vCPU-minutes."]}}